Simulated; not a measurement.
{"formula": "AgSb4Te7", "space_group": "P-3m1", "property": "plasma frequency and Fermi velocity", "method": {"name": "r²SCAN+rVV10", "program": "The DFT code and BoltzTraP2 26.3.1", "known_error": "In our tests on 28 metals, its plasma frequencies missed the measured ones by 13% in the median and were mostly too high, most of all in the magnets Fe and FeSn, at 1.7 and 2.6 times the measured."}, "notes": ["BoltzTraP2 interpolated the bands from 486 irreducible k-points. The sums over the Fermi surface are at 300 K, without spin–orbit coupling. The plasma frequency is Drude's, unscreened. All electrons are taken to have one mean free path λ, which isn't calculated. Correlations that make electrons heavier are left out."], "structure": {"cell": {"a": 4.249, "c": 23.917}, "sites": [["Ag", "1a", 0, 0, 0], ["Sb", "2d", "1/3", "2/3", 0.1475], ["Sb", "2d", "1/3", "2/3", 0.4165], ["Te", "1b", 0, 0, 0.5], ["Te", "2c", 0, 0, 0.2195], ["Te", "2d", "1/3", "2/3", 0.6552], ["Te", "2d", "1/3", "2/3", 0.9323]], "relaxed_in": "r²SCAN+rVV10", "starting_structure": "a calculated one from the Alexandria database"}, "values": {"plasma_frequency_eV": 2.02, "rms_fermi_velocity_1e5_m_per_s": 3.66, "resistivity_times_mean_free_path_1e-16_ohm_m2": 47.8, "lowest_plasma_frequency_eV": 1.39, "highest_plasma_frequency_eV": 2.27, "resistivity_times_mean_free_path_along_best_axis_1e-16_ohm_m2": 39.4, "resistivity_times_mean_free_path_along_worst_axis_1e-16_ohm_m2": 83.4}, "ground_state": {"method": "r²SCAN+rVV10", "program": "dft", "energy_above_hull_meV_per_atom": 0, "magnetic_order": "none"}, "notes_on_the_results": {"notes": ["The plasma frequency is 2.27 eV in the ab plane and 1.39 along c, with a root mean square of 2.02. On their own k-mesh, these sums have 0.36 states per eV and atom at the Fermi level.", "The resistivity times λ is 39.4 × 10⁻¹⁶ Ω m² in the ab plane and 83.4 along c, with a harmonic mean of 47.8.", "The remaining notes are on the crystal's structure and ground state.", "The ground state's Fermi level lies about 0.3 eV below a gap of about 0.4 eV, with 1 hole between them for every 12 atoms."]}, "run_times": {"this_property": ["r²SCAN+rVV10 single point with band energies, 7 runs (12 atoms, 162 k-points): from 10 s (bands at 32 k-points) to 48 s (bands at 320 k-points) on 16 vCPUs (AMD EPYC), summing to 3.5 min.", "BoltzTraP2, band interpolation and Boltzmann transport, 4 runs (12 atoms): from 3 s (4 bands, 32 irreducible k-points) to 5 s (5 bands, 486 irreducible k-points) on 4 vCPUs (AMD EPYC), summing to 14 s.", "Together these used 57 vCPU-minutes."]}}